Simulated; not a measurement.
{"formula": "C6H9ClCuN2O4", "space_group": "P-1", "property": "Bader charges", "method": {"name": "r²SCAN+rVV10, with Bader's analysis of the density", "program": "our DFT code", "known_error": "In our tests on over 100 crystals, our DFT code's and VASP's mean charges of an element differed by 0.01 e in the median, and by about 0.3 e at most, in perchlorates, where our DFT code's match a calculation with all the electrons."}, "notes": ["Sites are numbered by element in the order of the structure's list, and are given only where an element's atoms differ by 0.05 e or more.", "A Bader charge is not an oxidation state: in a salt it's usually smaller, and in an alloy it also counts how the atoms share the space.", "Our own script averages the atoms' charges, and gives any maximum of the density on a bond between two like atoms of a non-metal or metalloid to those atoms.", "The remaining notes are on the crystal's structure and ground state.", "r²SCAN binds monovalent Cu in oxides too weakly against divalent Cu and the metal, by about 0.1 eV for each Cu atom in our test against measurement. So it makes Cu₂O unstable against CuO and Cu, though the real one is stable. r²SCAN binds monovalent Cu in halides too weakly against divalent Cu and the metal, by 0.3 to 0.5 eV for each Cu atom in our tests against measurement. So it makes the real CuCl, CuBr and CuI unstable, and halides with less Cu too stable.", "Without a U, the gap in r²SCAN+rVV10 of a compound with moments on an open d shell can be several times too narrow.", "r²SCAN+rVV10 can choose the wrong magnetic order, or give one to a crystal that really has none."], "structure": {"cell": {"a": 3.818, "b": 10.968, "c": 11.37, "alpha": 113.76, "beta": 95.94, "gamma": 96.25}, "sites": [["N", "2i", 0.065, 0.0647, 0.2462], ["N", "2i", 0.264, 0.3115, 0.2413], ["H", "2i", 0.0463, 0.1052, 0.7512], ["H", "2i", 0.1044, 0.7687, 0.2526], ["H", "2i", 0.2764, 0.9859, 0.9251], ["H", "2i", 0.2644, 0.616, 0.0804], ["H", "2i", 0.264, 0.1218, 0.5088], ["H", "2i", 0.3117, 0.7946, 0.4888], ["H", "2i", 0.4113, 0.2954, 0.7985], ["H", "2i", 0.3974, 0.6355, 0.5856], ["H", "2i", 0.4482, 0.9699, 0.5928], ["Cu", "2i", 0.3379, 0.4806, 0.2172], ["C", "2i", 0.0206, 0.2161, 0.1462], ["C", "2i", 0.0768, 0.9077, 0.8503], ["C", "2i", 0.1429, 0.7456, 0.9566], ["C", "2i", 0.3065, 0.1601, 0.3418], ["C", "2i", 0.4063, 0.2857, 0.3388], ["C", "2i", 0.4646, 0.1282, 0.4485], ["O", "2i", 0.0259, 0.6235, 0.9401], ["O", "2i", 0.0894, 0.1798, 0.7247], ["O", "2i", 0.376, 0.8254, 0.0451], ["O", "2i", 0.3689, 0.6316, 0.169], ["Cl", "2i", 0.1598, 0.4298, 0.6342]], "relaxed_in": "r²SCAN+rVV10", "starting_structure": "a measured one from the Crystallography Open Database"}, "values": {"mean_charges_e": {"N": -1.29, "H": 0.34, "Cu": 1.15, "C": 0.66, "O": -1.24, "Cl": -0.63}, "charges_of_unlike_sites_e": {"H1": 0.63, "H2": 0.62, "H3": 0.14, "H4": 0.65, "H5": 0.09, "H6": 0.07, "H7": 0.67, "H8": 0.15, "H9": 0.06, "C1": 0.5, "C2": 0.58, "C3": 1.76, "C4": 0.58, "C5": 0.54, "C6": -0.03}, "mean_basin_volumes_Å3": {"N": 13.0, "H": 3.8, "Cu": 10.9, "C": 8.0, "O": 16.6, "Cl": 28.1}}, "ground_state": {"method": "r²SCAN+rVV10", "program": "our DFT code", "energy_above_hull_meV_per_atom": 181, "magnetic_order": "antiferromagnetic"}, "notes_on_the_results": {"notes": ["The remaining notes are on the crystal's structure and ground state.", "Its volume ends 7% smaller than in the measured structure from which it began. The calculation leaves out thermal and zero-point expansion."]}, "run_times": {"this_property": ["Our DFT code, r²SCAN+rVV10 single point with Bader charges (46 atoms, 90 k-points, spin-polarised): 2.4 min on 16 vCPUs (AMD EPYC)."]}}